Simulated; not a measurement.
{"material": "amorphous Si₂Ta₂O₉ on GaAs", "family": "amorphous insulators on silicon, germanium and other cubic channels", "design": {"channel": "GaAs", "host": "Si", "guest": "Ta", "share": 0.5, "nitrogen": 0}, "what": "one periodic stack of amorphous Si₂Ta₂O₉ and GaAs(001), with two interfaces", "formula": "Ga48Ta20As40O102Si20", "method": "A stack is periodic, with two abrupt interfaces on GaAs(001), and has no native oxide, interlayer, hydrogen or fixed charge. Both of the channel's faces end in Ga. The insulator has just enough extra anions to take the electrons of the faces' cut bonds. The insulator was melted and quenched between the faces by the learned potential PET-MAD, with every mass set to 25 u, under restraints that keep the channel whole, its back bonds free of anions, the anions apart and the film unpolarised. Then r²SCAN relaxed it for up to about eight steps at one k-point, with the channel's inner planes held, and lined up the two sides by the potentials at their atoms. The insulator's edges are medians over 6 cells of the glass alone, which PET-MAD quenched and r²SCAN relaxed. They are from PBE0 with 1/ε∞ of exact exchange, in one snapshot of PET-MAD's zero-point and 300 K vibrations. The channel's edges are HSE06's at r²SCAN's lattice, with the valence edge raised as spin–orbit coupling raises r²SCAN's. The code is our DFT code, but for the channel's lattice and spin–orbit shift and the glass's ε∞, which are VASP's.", "check_against_measurements": {"summary": "This method failed its check, against internal photoemission from one group on 12 channels and photoemission from seven groups on silicon. Between channels, a change in the insulator's conduction edge over the channel's valence edge was 0.68 eV off (root mean square), where 0.5 was allowed and predicting no change gives 0.70. A change of insulator was 0.69 eV off for electrons, against 0.64, and 0.87 for holes, against 0.92. Without silica, both were about twice as far off as predicting no change. Against internal photoemission, the conduction edges of insulators other than silica lay 0.5 eV too low on silicon, on average, and 0.5 eV too high on germanium. Barriers for holes were 0.7 eV too high on average, and Al₂O₃'s and HfO₂'s on silicon 0.9 to 2.3 eV too high. Nine of the alloy channels weren't compared, SiGe among them. The channel's gap, which the barrier for electrons subtracts, is unchecked, as are the density, the permittivity and the bonds.", "properties": {}}, "caveats": ["The potential feels no long-range field, and it sets where the ions near the interface end up, and so the interface's dipole. Melting eight pairs again in r²SCAN moved their mean barriers by up to 0.7 eV, and the standard errors leave that out.", "A stack has a gap if r²SCAN gives it over 0.3 eV at its one k-point. The others are averaged in, and the mean is unsound if they are the majority.", "By our own rule, a cell is partly crystallised if its cations' strongest Bragg peak is over half a perfect crystal's. Glassy ones have 0.15 to 0.4 of it, and some lie between.", "The hybrid's gaps of these glasses can miss those of real films by about 2 eV either way. Silica's is 9.9 eV against a measured 8.9 (Afanas'ev and Stesmans, 2000)."], "this_stack": {"electron_barrier_ev": 1.543, "hole_barrier_ev": 3.982, "r2scan_gap_at_one_k_point_ev": 1.58}, "mean_of_all_stacks": {"electron_barrier_ev": 1.597, "hole_barrier_ev": 3.928, "percent_with_a_gap": 100.0}, "partly_crystallised": false, "strongest_bragg_peak_of_the_cations": 0.226, "mean_atom_of_the_channel_faces": {"bonds_to_insulator_anions": 2.188, "bonds_to_insulator_cations": 0.188, "bonds_along_the_face": 0.0, "share_with_under_four_bonds": 0.0}, "largest_force_left_ev_angstrom": 0.124, "quench_ps": 13.8, "structure_from_learned_potential": {"lattice_angstrom": [[11.336, 0.0, 0.0], [0.0, 11.336, 0.0], [0.0, 0.0, 32.904]], "sites_fractional": [["Ga", 0.0027, 0.0292, 0.4269], ["Ga", 0.2479, 0.2365, 0.4337], ["Ga", 0.0417, 0.5262, 0.4388], ["Ga", 0.2444, 0.7511, 0.4215], ["Ga", 0.5196, 0.0069, 0.4281], ["Ga", 0.7051, 0.2578, 0.4486], ["Ga", 0.5194, 0.5307, 0.4401], ["Ga", 0.7353, 0.732, 0.4328], ["As", 0.1332, 0.3784, 0.3916], ["As", 0.3786, 0.1239, 0.3884], ["As", 0.118, 0.8853, 0.3861], ["As", 0.3808, 0.6222, 0.3883], ["As", 0.6174, 0.3786, 0.3933], ["As", 0.8601, 0.1421, 0.3896], ["As", 0.636, 0.8739, 0.3871], ["As", 0.8871, 0.6244, 0.394], ["Ga", 0.9979, 0.252, 0.3469], ["Ga", 0.2524, 0.0022, 0.344], ["Ga", 0.9969, 0.7499, 0.3454], ["Ga", 0.2533, 0.4984, 0.3454], ["Ga", 0.5023, 0.2546, 0.3461], ["Ga", 0.7591, 0.0059, 0.3448], ["Ga", 0.5025, 0.7516, 0.3451], ["Ga", 0.7531, 0.4972, 0.349], ["As", 0.125, 0.125, 0.3015], ["As", 0.375, 0.375, 0.3015], ["As", 0.125, 0.625, 0.3015], ["As", 0.375, 0.875, 0.3015], ["As", 0.625, 0.125, 0.3015], ["As", 0.875, 0.375, 0.3015], ["As", 0.625, 0.625, 0.3015], ["As", 0.875, 0.875, 0.3015], ["Ga", 0.0, 0.0, 0.2584], ["Ga", 0.25, 0.25, 0.2584], ["Ga", 0.0, 0.5, 0.2584], ["Ga", 0.25, 0.75, 0.2584], ["Ga", 0.5, 0.0, 0.2584], ["Ga", 0.75, 0.25, 0.2584], ["Ga", 0.5, 0.5, 0.2584], ["Ga", 0.75, 0.75, 0.2584], ["As", 0.125, 0.375, 0.2153], ["As", 0.375, 0.125, 0.2153], ["As", 0.125, 0.875, 0.2153], ["As", 0.375, 0.625, 0.2153], ["As", 0.625, 0.375, 0.2153], ["As", 0.875, 0.125, 0.2153], ["As", 0.625, 0.875, 0.2153], ["As", 0.875, 0.625, 0.2153], ["Ga", 0.0, 0.25, 0.1723], ["Ga", 0.25, 0.0, 0.1723], ["Ga", 0.0, 0.75, 0.1723], ["Ga", 0.25, 0.5, 0.1723], ["Ga", 0.5, 0.25, 0.1723], ["Ga", 0.75, 0.0, 0.1723], ["Ga", 0.5, 0.75, 0.1723], ["Ga", 0.75, 0.5, 0.1723], ["As", 0.125, 0.125, 0.1292], ["As", 0.375, 0.375, 0.1292], ["As", 0.125, 0.625, 0.1292], ["As", 0.375, 0.875, 0.1292], ["As", 0.625, 0.125, 0.1292], ["As", 0.875, 0.375, 0.1292], ["As", 0.625, 0.625, 0.1292], ["As", 0.875, 0.875, 0.1292], ["Ga", 0.9964, 0.0051, 0.0873], ["Ga", 0.2548, 0.2473, 0.0861], ["Ga", 0.0005, 0.4956, 0.0859], ["Ga", 0.2489, 0.7544, 0.0856], ["Ga", 0.4905, 0.008, 0.0844], ["Ga", 0.7511, 0.249, 0.0833], ["Ga", 0.4945, 0.5001, 0.0851], ["Ga", 0.7461, 0.7535, 0.0862], ["As", 0.1366, 0.3803, 0.0429], ["As", 0.3876, 0.1475, 0.0407], ["As", 0.1227, 0.8888, 0.0446], ["As", 0.3664, 0.6231, 0.0416], ["As", 0.6236, 0.3792, 0.0399], ["As", 0.8749, 0.1143, 0.0389], ["As", 0.6237, 0.8804, 0.0403], ["As", 0.879, 0.6326, 0.0459], ["Ga", 0.0288, 0.2326, 0.0045], ["Ga", 0.2429, 0.031, 0.005], ["Ga", 0.9989, 0.7625, 0.0014], ["Ga", 0.1963, 0.5494, 0.9932], ["Ga", 0.5771, 0.2797, 0.975], ["Ga", 0.7829, 0.9523, 0.9943], ["Ga", 0.504, 0.7432, 0.0004], ["Ga", 0.73, 0.5372, 0.0026], ["O", 0.8168, 0.527, 0.9522], ["Ta", 0.4352, 0.5792, 0.5497], ["Ta", 0.924, 0.7324, 0.6106], ["O", 0.1383, 0.131, 0.4569], ["O", 0.8986, 0.5928, 0.7114], ["Ta", 0.444, 0.5515, 0.9387], ["Si", 0.9529, 0.4726, 0.9467], ["Si", 0.7796, 0.1955, 0.8526], ["O", 0.1004, 0.5555, 0.745], ["O", 0.1287, 0.7981, 0.5273], ["O", 0.0479, 0.7994, 0.7523], ["O", 0.3138, 0.1006, 0.7388], ["O", 0.6471, 0.7106, 0.798], ["O", 0.6321, 0.6305, 0.4534], ["O", 0.5316, 0.4169, 0.9496], ["Ta", 0.5482, 0.6241, 0.8361], ["O", 0.6621, 0.5564, 0.6939], ["Si", 0.3315, 0.842, 0.8364], ["Ta", 0.6564, 0.5097, 0.637], ["O", 0.1255, 0.1251, 0.9749], ["O", 0.0775, 0.2231, 0.8789], ["O", 0.6242, 0.6463, 0.9688], ["Si", 0.5641, 0.0566, 0.5041], ["O", 0.5153, 0.1874, 0.7842], ["Ta", 0.1159, 0.905, 0.5711], ["Ta", 0.2414, 0.802, 0.9333], ["O", 0.0359, 0.5346, 0.9793], ["O", 0.6087, 0.3378, 0.4867], ["O", 0.139, 0.2156, 0.6666], ["Ta", 0.068, 0.48, 0.7941], ["O", 0.0626, 0.3153, 0.7927], ["O", 0.2603, 0.8858, 0.6017], ["Si", 0.6811, 0.9778, 0.9052], ["O", 0.7334, 0.245, 0.9673], ["O", 0.585, 0.3732, 0.6588], ["Ta", 0.0876, 0.076, 0.9149], ["O", 0.9431, 0.328, 0.958], ["O", 0.2947, 0.8738, 0.7387], ["O", 0.8489, 0.2938, 0.4679], ["O", 0.9568, 0.8865, 0.5858], ["O", 0.0041, 0.4832, 0.9012], ["Si", 0.1902, 0.0826, 0.6579], ["Ta", 0.464, 0.3247, 0.5108], ["Ta", 0.042, 0.687, 0.7114], ["O", 0.3236, 0.8755, 0.8854], ["O", 0.4013, 0.7259, 0.9528], ["O", 0.1015, 0.7364, 0.6051], ["O", 0.6396, 0.9687, 0.5349], ["O", 0.25, 0.1058, 0.9083], ["O", 0.113, 0.9149, 0.9306], ["O", 0.379, 0.7906, 0.6694], ["Ta", 0.4092, 0.056, 0.9198], ["O", 0.473, 0.9727, 0.48], ["O", 0.8682, 0.3957, 0.5414], ["O", 0.4801, 0.9777, 0.7038], ["O", 0.163, 0.5404, 0.8346], ["O", 0.6918, 0.2743, 0.8242], ["O", 0.7786, 0.6568, 0.6441], ["O", 0.3445, 0.6317, 0.6009], ["Ta", 0.2614, 0.7374, 0.6312], ["O", 0.9896, 0.3411, 0.6062], ["Ta", 0.6793, 0.8055, 0.5317], ["O", 0.6704, 0.9232, 0.7661], ["O", 0.8299, 0.0113, 0.7107], ["Si", 0.6016, 0.2771, 0.6945], ["O", 0.3281, 0.9509, 0.9618], ["O", 0.9449, 0.5735, 0.5906], ["O", 0.018, 0.2322, 0.5182], ["O", 0.1304, 0.0392, 0.5366], ["Ta", 0.3933, 0.1248, 0.8159], ["O", 0.1245, 0.0246, 0.7761], ["O", 0.806, 0.2774, 0.8921], ["O", 0.2883, 0.6305, 0.5269], ["O", 0.4479, 0.5685, 0.8849], ["O", 0.1489, 0.995, 0.6947], ["O", 0.7788, 0.7591, 0.5729], ["Ta", 0.0411, 0.8834, 0.8061], ["Ta", 0.0371, 0.6222, 0.8686], ["O", 0.9603, 0.7674, 0.6658], ["O", 0.3403, 0.2901, 0.4761], ["O", 0.8939, 0.953, 0.787], ["Si", 0.7743, 0.6449, 0.6949], ["O", 0.8624, 0.817, 0.9747], ["O", 0.6477, 0.3213, 0.7391], ["O", 0.1677, 0.6948, 0.8967], ["O", 0.6852, 0.1715, 0.678], ["O", 0.1757, 0.6731, 0.6776], ["O", 0.7437, 0.133, 0.7682], ["O", 0.9422, 0.5412, 0.8213], ["Si", 0.406, 0.0984, 0.6994], ["O", 0.4438, 0.1441, 0.8679], ["O", 0.9136, 0.6852, 0.9055], ["O", 0.4161, 0.7322, 0.8282], ["O", 0.4594, 0.5058, 0.4939], ["O", 0.5289, 0.494, 0.8101], ["O", 0.5046, 0.1654, 0.5289], ["O", 0.7811, 0.4267, 0.6137], ["Si", 0.9365, 0.3429, 0.5014], ["O", 0.5428, 0.7096, 0.5357], ["O", 0.9123, 0.2286, 0.6858], ["O", 0.3314, 0.0875, 0.6571], ["Si", 0.7875, 0.0011, 0.7584], ["O", 0.1415, 0.6501, 0.4595], ["O", 0.9646, 0.0187, 0.481], ["Si", 0.8421, 0.2346, 0.937], ["O", 0.901, 0.1726, 0.8281], ["Si", 0.4161, 0.8499, 0.7123], ["O", 0.0184, 0.4489, 0.4856], ["O", 0.7645, 0.7982, 0.4849], ["Ta", 0.9966, 0.2019, 0.6364], ["O", 0.7227, 0.0705, 0.8696], ["Si", 0.8994, 0.4391, 0.5861], ["Si", 0.6502, 0.2354, 0.7788], ["O", 0.2965, 0.8014, 0.471], ["Ta", 0.7589, 0.6914, 0.9213], ["O", 0.6773, 0.6166, 0.8809], ["Si", 0.6401, 0.7864, 0.757], ["O", 0.0617, 0.0099, 0.8535], ["O", 0.3884, 0.9608, 0.8145], ["O", 0.7281, 0.8425, 0.9004], ["O", 0.4269, 0.4102, 0.5598], ["O", 0.5091, 0.7722, 0.7374], ["Ta", 0.0704, 0.1723, 0.8265], ["O", 0.1055, 0.0591, 0.6183], ["O", 0.561, 0.5656, 0.597], ["O", 0.9276, 0.1181, 0.9329], ["O", 0.2927, 0.5025, 0.9508], ["O", 0.7163, 0.0189, 0.9499], ["O", 0.2451, 0.1899, 0.8186], ["Si", 0.213, 0.7179, 0.4981], ["O", 0.1614, 0.7207, 0.9786], ["O", 0.4733, 0.2199, 0.7006], ["Si", 0.2138, 0.9937, 0.7391], ["O", 0.4802, 0.1639, 0.9526], ["O", 0.2, 0.8299, 0.8186], ["O", 0.638, 0.1069, 0.4631], ["O", 0.7403, 0.755, 0.7231], ["O", 0.5388, 0.9602, 0.9041], ["Si", 0.0625, 0.1072, 0.4997], ["O", 0.868, 0.0885, 0.6334], ["O", 0.9865, 0.7615, 0.8382], ["Si", 0.816, 0.1191, 0.679]]}, "structure_after_r2scan": {"lattice_angstrom": [[11.336, 0.0, 0.0], [0.0, 11.336, 0.0], [0.0, 0.0, 32.904]], "sites_fractional": [["Ga", 0.0022, 0.0264, 0.4249], ["Ga", 0.2453, 0.2348, 0.4319], ["Ga", 0.0408, 0.5223, 0.4364], ["Ga", 0.2424, 0.7495, 0.4202], ["Ga", 0.5185, 0.0057, 0.427], ["Ga", 0.7019, 0.2554, 0.4471], ["Ga", 0.517, 0.5267, 0.4381], ["Ga", 0.7329, 0.7296, 0.4317], ["As", 0.1326, 0.3762, 0.3899], ["As", 0.3779, 0.1224, 0.3877], ["As", 0.117, 0.8834, 0.3852], ["As", 0.3793, 0.6214, 0.3876], ["As", 0.6152, 0.3759, 0.3921], ["As", 0.8594, 0.1404, 0.3887], ["As", 0.6344, 0.8726, 0.3866], ["As", 0.886, 0.623, 0.3934], ["Ga", 0.9972, 0.2505, 0.3463], ["Ga", 0.2518, 0.0012, 0.3436], ["Ga", 0.9954, 0.7476, 0.3449], ["Ga", 0.2524, 0.4978, 0.3446], ["Ga", 0.5011, 0.2529, 0.3453], ["Ga", 0.7577, 0.0048, 0.3443], ["Ga", 0.5014, 0.7509, 0.3447], ["Ga", 0.7517, 0.4967, 0.3487], ["As", 0.125, 0.125, 0.3015], ["As", 0.375, 0.375, 0.3015], ["As", 0.125, 0.625, 0.3015], ["As", 0.375, 0.875, 0.3015], ["As", 0.625, 0.125, 0.3015], ["As", 0.875, 0.375, 0.3015], ["As", 0.625, 0.625, 0.3015], ["As", 0.875, 0.875, 0.3015], ["Ga", 0.0, 0.0, 0.2584], ["Ga", 0.25, 0.25, 0.2584], ["Ga", 0.0, 0.5, 0.2584], ["Ga", 0.25, 0.75, 0.2584], ["Ga", 0.5, 0.0, 0.2584], ["Ga", 0.75, 0.25, 0.2584], ["Ga", 0.5, 0.5, 0.2584], ["Ga", 0.75, 0.75, 0.2584], ["As", 0.125, 0.375, 0.2153], ["As", 0.375, 0.125, 0.2153], ["As", 0.125, 0.875, 0.2153], ["As", 0.375, 0.625, 0.2153], ["As", 0.625, 0.375, 0.2153], ["As", 0.875, 0.125, 0.2153], ["As", 0.625, 0.875, 0.2153], ["As", 0.875, 0.625, 0.2153], ["Ga", 0.0, 0.25, 0.1723], ["Ga", 0.25, 0.0, 0.1723], ["Ga", 0.0, 0.75, 0.1723], ["Ga", 0.25, 0.5, 0.1723], ["Ga", 0.5, 0.25, 0.1723], ["Ga", 0.75, 0.0, 0.1723], ["Ga", 0.5, 0.75, 0.1723], ["Ga", 0.75, 0.5, 0.1723], ["As", 0.125, 0.125, 0.1292], ["As", 0.375, 0.375, 0.1292], ["As", 0.125, 0.625, 0.1292], ["As", 0.375, 0.875, 0.1292], ["As", 0.625, 0.125, 0.1292], ["As", 0.875, 0.375, 0.1292], ["As", 0.625, 0.625, 0.1292], ["As", 0.875, 0.875, 0.1292], ["Ga", 0.9977, 0.0034, 0.0867], ["Ga", 0.2563, 0.2461, 0.086], ["Ga", 0.0005, 0.4949, 0.0859], ["Ga", 0.2456, 0.7566, 0.0865], ["Ga", 0.4919, 0.008, 0.0845], ["Ga", 0.7513, 0.2482, 0.0833], ["Ga", 0.4963, 0.4975, 0.0848], ["Ga", 0.7458, 0.753, 0.0866], ["As", 0.1366, 0.3789, 0.0425], ["As", 0.3903, 0.1465, 0.04], ["As", 0.1207, 0.8844, 0.0426], ["As", 0.3616, 0.6232, 0.0438], ["As", 0.6247, 0.3745, 0.0384], ["As", 0.8739, 0.111, 0.0379], ["As", 0.6223, 0.8763, 0.0399], ["As", 0.8735, 0.6282, 0.0456], ["Ga", 0.0287, 0.2299, 0.0053], ["Ga", 0.2485, 0.0253, 0.0054], ["Ga", 0.9999, 0.7459, 0.0003], ["Ga", 0.2053, 0.5461, 0.9942], ["Ga", 0.5817, 0.2732, 0.9733], ["Ga", 0.7802, 0.9469, 0.994], ["Ga", 0.498, 0.738, 0.0022], ["Ga", 0.7265, 0.5343, 0.0005], ["O", 0.8246, 0.5397, 0.9506], ["Ta", 0.4308, 0.5761, 0.5474], ["Ta", 0.9205, 0.73, 0.6089], ["O", 0.1342, 0.1292, 0.4547], ["O", 0.892, 0.5897, 0.7104], ["Ta", 0.4581, 0.5477, 0.94], ["Si", 0.9587, 0.4799, 0.9469], ["Si", 0.7899, 0.2031, 0.8511], ["O", 0.0957, 0.5465, 0.7421], ["O", 0.1245, 0.793, 0.5254], ["O", 0.0516, 0.7951, 0.7493], ["O", 0.3109, 0.1008, 0.7349], ["O", 0.6497, 0.7134, 0.7966], ["O", 0.6367, 0.619, 0.4503], ["O", 0.5347, 0.4045, 0.9452], ["Ta", 0.5607, 0.6286, 0.8384], ["O", 0.6561, 0.5548, 0.692], ["Si", 0.3395, 0.8408, 0.8354], ["Ta", 0.6531, 0.5073, 0.6349], ["O", 0.13, 0.1245, 0.975], ["O", 0.0877, 0.2121, 0.8767], ["O", 0.6035, 0.628, 0.973], ["Si", 0.5603, 0.0542, 0.5032], ["O", 0.5245, 0.1837, 0.783], ["Ta", 0.1134, 0.9011, 0.5689], ["Ta", 0.2494, 0.7983, 0.9328], ["O", 0.0408, 0.5447, 0.9795], ["O", 0.6043, 0.3355, 0.4848], ["O", 0.1339, 0.2156, 0.665], ["Ta", 0.0777, 0.4651, 0.791], ["O", 0.0743, 0.301, 0.7887], ["O", 0.2558, 0.8836, 0.6006], ["Si", 0.6934, 0.983, 0.9034], ["O", 0.7381, 0.2467, 0.9629], ["O", 0.5912, 0.3654, 0.6564], ["Ta", 0.099, 0.0782, 0.9174], ["O", 0.9467, 0.3363, 0.958], ["O", 0.2935, 0.8736, 0.7357], ["O", 0.8462, 0.2932, 0.4658], ["O", 0.9545, 0.8843, 0.5841], ["O", 0.0185, 0.4858, 0.9022], ["Si", 0.1875, 0.084, 0.6549], ["Ta", 0.4602, 0.3217, 0.5093], ["Ta", 0.0383, 0.6807, 0.7098], ["O", 0.3319, 0.879, 0.8839], ["O", 0.4024, 0.7268, 0.9528], ["O", 0.0979, 0.7335, 0.6034], ["O", 0.6359, 0.9686, 0.5344], ["O", 0.26, 0.1054, 0.909], ["O", 0.12, 0.9151, 0.9281], ["O", 0.378, 0.7864, 0.6674], ["Ta", 0.4181, 0.0453, 0.9188], ["O", 0.4708, 0.9691, 0.4787], ["O", 0.8701, 0.397, 0.5381], ["O", 0.4762, 0.9773, 0.6997], ["O", 0.1776, 0.5294, 0.8301], ["O", 0.7033, 0.2781, 0.8212], ["O", 0.7761, 0.6518, 0.6425], ["O", 0.3391, 0.6298, 0.5988], ["Ta", 0.2579, 0.7345, 0.6297], ["O", 0.9846, 0.3405, 0.6044], ["Ta", 0.6742, 0.805, 0.5315], ["O", 0.6709, 0.9245, 0.764], ["O", 0.8342, 0.0051, 0.7093], ["Si", 0.604, 0.2707, 0.6926], ["O", 0.3333, 0.9466, 0.9614], ["O", 0.9432, 0.5722, 0.5884], ["O", 0.0125, 0.2252, 0.5167], ["O", 0.13, 0.0346, 0.5342], ["Ta", 0.4037, 0.1195, 0.8154], ["O", 0.1236, 0.0196, 0.7725], ["O", 0.8229, 0.2874, 0.8895], ["O", 0.2828, 0.6243, 0.5249], ["O", 0.4585, 0.5758, 0.8865], ["O", 0.1484, 0.9937, 0.6911], ["O", 0.7756, 0.7576, 0.5724], ["Ta", 0.0467, 0.8766, 0.8044], ["Ta", 0.0593, 0.6109, 0.8651], ["O", 0.9568, 0.7628, 0.6642], ["O", 0.3378, 0.2899, 0.474], ["O", 0.8961, 0.944, 0.7856], ["Si", 0.7688, 0.6424, 0.6934], ["O", 0.8546, 0.8023, 0.9711], ["O", 0.6528, 0.3165, 0.7366], ["O", 0.1833, 0.6904, 0.8933], ["O", 0.6831, 0.1604, 0.677], ["O", 0.1715, 0.6693, 0.6756], ["O", 0.752, 0.1306, 0.7663], ["O", 0.9557, 0.5198, 0.8212], ["Si", 0.4033, 0.099, 0.6961], ["O", 0.4513, 0.1371, 0.8675], ["O", 0.9353, 0.6893, 0.9004], ["O", 0.4237, 0.7302, 0.828], ["O", 0.459, 0.5054, 0.4926], ["O", 0.5491, 0.4944, 0.8142], ["O", 0.4991, 0.1629, 0.5274], ["O", 0.7755, 0.4273, 0.6089], ["Si", 0.937, 0.3384, 0.4989], ["O", 0.5387, 0.7073, 0.5344], ["O", 0.9075, 0.2259, 0.6842], ["O", 0.3285, 0.0924, 0.6535], ["Si", 0.7921, 0.9968, 0.7571], ["O", 0.1386, 0.6473, 0.4572], ["O", 0.9634, 0.012, 0.4789], ["Si", 0.8514, 0.2415, 0.935], ["O", 0.9084, 0.1715, 0.8261], ["Si", 0.4147, 0.8493, 0.7097], ["O", 0.0244, 0.4386, 0.4823], ["O", 0.7548, 0.7946, 0.4842], ["Ta", 0.9923, 0.2012, 0.6347], ["O", 0.728, 0.0834, 0.8697], ["Si", 0.8966, 0.4384, 0.5832], ["Si", 0.6587, 0.233, 0.777], ["O", 0.2943, 0.7976, 0.47], ["Ta", 0.7895, 0.7104, 0.9191], ["O", 0.6874, 0.6361, 0.8824], ["Si", 0.6387, 0.7877, 0.7555], ["O", 0.0633, 0.9996, 0.8488], ["O", 0.3987, 0.9565, 0.812], ["O", 0.759, 0.8582, 0.8947], ["O", 0.4212, 0.4084, 0.5579], ["O", 0.5072, 0.7748, 0.7361], ["Ta", 0.0771, 0.1601, 0.8244], ["O", 0.1023, 0.0612, 0.6155], ["O", 0.5544, 0.5619, 0.5959], ["O", 0.9356, 0.1245, 0.932], ["O", 0.3047, 0.5026, 0.9528], ["O", 0.7234, 0.0179, 0.9492], ["O", 0.2527, 0.177, 0.817], ["Si", 0.2093, 0.7132, 0.4962], ["O", 0.1665, 0.7219, 0.976], ["O", 0.4735, 0.2188, 0.6985], ["Si", 0.2131, 0.9928, 0.7357], ["O", 0.4893, 0.1516, 0.9519], ["O", 0.209, 0.8294, 0.8164], ["O", 0.6345, 0.1046, 0.462], ["O", 0.735, 0.7552, 0.7202], ["O", 0.5524, 0.9541, 0.902], ["Si", 0.0598, 0.1021, 0.4976], ["O", 0.8671, 0.0844, 0.6318], ["O", 0.0008, 0.7426, 0.8323], ["Si", 0.8159, 0.1124, 0.6776]]}, "definitions": "The barrier for holes is the channel's valence edge less the insulator's, and that for electrons is the insulator's conduction edge less the channel's. By our own rule, the glass's valence edge passes over one filled level for every 20 anions, which in oxides usually puts it 0.2 to 0.7 eV under the highest, and with nitrogen can put it further. Its conduction edge passes over up to as many empty levels that are spread over fewer than ten atoms.", "run_times": ["r²SCAN and HSE06 on the channel's crystal in our DFT code (8 atoms): 46 s on 16 vCPUs (Intel Xeon).", "melt, quench and vibrations of the glass with PET-MAD, 6 runs (104 atoms): 1,718 to 2,191 s each on 4 vCPUs (AMD EPYC).", "r²SCAN relaxation of the glass in our DFT code, 6 runs (104 atoms): 182 to 539 s each on 16 vCPUs (AMD EPYC, Intel Xeon).", "levels of the glass in our DFT code, once with HSE06 and twice with dielectric-dependent PBE0, 6 runs (104 atoms): 229 to 577 s each on 16 vCPUs (AMD EPYC, Intel Xeon).", "melt and quench of the insulator on the channel with PET-MAD, 10 runs (230 atoms): 850 to 1,255 s each on 16 vCPUs (AMD EPYC, Intel Xeon).", "r²SCAN relaxation of the stack in our DFT code, 10 runs (230 atoms): 237 to 478 s each on 16 vCPUs (AMD EPYC, Intel Xeon)."]}